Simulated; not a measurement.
{"formula": "NaAgRhCl6", "space_group": "P-31c", "property": "plasma frequency and Fermi velocity", "method": {"name": "r²SCAN", "program": "The DFT code and BoltzTraP2 26.3.1", "known_error": "In our tests on 28 metals, its plasma frequencies missed the measured ones by 13% in the median and were mostly too high, most of all in the magnets Fe and FeSn, at 1.7 and 2.6 times the measured."}, "notes": ["BoltzTraP2 interpolated the bands from 3465 irreducible k-points. The sums over the Fermi surface are at 300 K, without spin–orbit coupling. The plasma frequency is Drude's, unscreened. All electrons are taken to have one mean free path λ, which isn't calculated. Correlations that make electrons heavier are left out.", "These are the figures of the magnetic order that is given, and can change much with that order.", "The remaining notes are on the crystal's structure and ground state.", "Without a U, r²SCAN can turn an insulating oxide or halide with moments into a metal.", "r²SCAN can give a metal moments that are too large, or that the real one lacks, and can choose the wrong order."], "caution": "The crystal's structure or ground state is in some doubt; see the notes after the results.", "structure": {"cell": {"a": 6.494, "c": 11.134}, "sites": [["Na", "2c", "1/3", "2/3", 0.25], ["Ag", "2b", 0, 0, 0], ["Rh", "2d", "2/3", "1/3", 0.25], ["Cl", "12i", 0.0419, 0.3731, 0.6268]], "relaxed_in": "r²SCAN", "starting_structure": "a calculated one from the Alexandria database"}, "values": {"plasma_frequency_eV": 0.84, "rms_fermi_velocity_1e5_m_per_s": 1.2, "resistivity_times_mean_free_path_1e-16_ohm_m2": 89.9, "lowest_plasma_frequency_eV": 0.76, "highest_plasma_frequency_eV": 0.98, "resistivity_times_mean_free_path_along_best_axis_1e-16_ohm_m2": 67.3, "resistivity_times_mean_free_path_along_worst_axis_1e-16_ohm_m2": 108, "spin_polarisation_of_current_percent": -99}, "ground_state": {"method": "r²SCAN", "program": "dft", "energy_above_hull_meV_per_atom": 60, "magnetic_order": "ferromagnetic"}, "notes_on_the_results": {"notes": ["The plasma frequency is 0.76 eV in the ab plane and 0.98 along c, with a root mean square of 0.84.", "The resistivity times λ is 108 × 10⁻¹⁶ Ω m² in the ab plane and 67.3 along c, with a harmonic mean of 89.9.", "The mean plasma frequency is 0.06 eV for the majority spin and 0.84 eV for the minority spin, which add in squares. In these sums the two spins have 0.01 and 0.42 states per eV and atom, with root-mean-square velocities of 0.65 and 1.21 × 10⁵ m/s. With one relaxation time, the current's spin polarisation is 99%, in favour of the minority spin.", "The remaining notes are on the crystal's structure and ground state.", "The Rh ions lie on a symmetry axis and, by a rough count from the net moment, may have their d level partly filled. Uniform strains that split it led to no clearly lower state, but no run started from a Jahn–Teller distortion that alternates from ion to ion. So r²SCAN could have missed a gap that needs such a distortion, or an order of the orbitals or charges.", "The ground state leaves out spin–orbit coupling, which is strong on Rh, and can change or remove the moments, and with them the order and any gap."]}, "run_times": {"this_property": ["r²SCAN single point with band energies, 23 runs (18 atoms, 294 k-points, spin-polarised): from 43 s (bands at 32 k-points) to 3.4 min (bands at 385 k-points) on 16 vCPUs (Intel Xeon), summing to 42 min.", "BoltzTraP2, band interpolation and Boltzmann transport, 5 runs (18 atoms): from 4 s (13 bands, 32 irreducible k-points) to 14 s (14 bands, 1,240 irreducible k-points) on 4 vCPUs (AMD EPYC), summing to 31 s.", "BoltzTraP2, band interpolation and Boltzmann transport (18 atoms, 14 bands, 3,465 irreducible k-points): 52 s on 32 vCPUs (AMD EPYC).", "Together these used 12 vCPU-hours."]}}